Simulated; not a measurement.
{"formula": "UCu4Al8", "space_group": "I4/mmm", "property": "orbital make-up of the electronic states", "method": {"name": "r²SCAN, with Löwdin's projections of the states", "program": "our DFT code", "known_error": "In our tests on 61 crystals, our DFT code and VASP agreed within 0.05 eV on a centre and 1 point on a share nine times in ten, but another choice of orbitals often changes a share by 10 to 60% of itself, and typically moves a centre by 0.1 eV, or by 0.3 for an early metal's d and 0.7 for a metal's p."}, "notes": ["Our DFT code projects the states on free atoms' orbitals, made orthogonal by Löwdin's method, and our own script averages over energy, so counts and shares are approximate.", "A shell's centre is the mean energy of the middle 80% of its filled states, over all its element's atoms, and its marks are the means around their 10% and 90% points. Its count includes its share of the bonds, so a formally empty shell has one too.", "Energies are from the Fermi level, and states are counted down to −12 eV, or −17 for U 6d and Al 3p. A shell may have gaps between its marks, so its centre is a mean and needn't be a level. Weight in a distant band can pull a mark far out, and the centre too.", "In reality the 5f states of U are much changed by spin–orbit coupling and by correlation, which are left out, so their figures are only a rough guide.", "Densities of states are of both spins, and are converged to about 5%, except beside narrow peaks and in dips. Those at the Fermi level are averaged over about 0.1 eV, so beside a steep edge they take in its tail.", "The rest of the states lies in shells that aren't named, such as most elements' outer s, or in no orbital, as between the atoms. Most metals' empty p shells aren't projected on, so their neighbours' counts and shares take in part of that weight.", "The d shell of U is wide enough to take in part of the neighbours' states, so its weight in the filled states and at the Fermi level can be too high.", "The remaining notes are on the crystal's structure and ground state.", "A partly filled 5f shell has several states in r²SCAN, and a calculation can end in one that is up to 0.1 eV per atom above the lowest, with another gap and another ranking of the magnetic orders. In our tests, r²SCAN's volumes for metals with moments on uranium ran from 4% too small to 7% too large.", "DFT can miss strong correlation in the 5f bands of uranium, so the real states at the Fermi level may be quite different.", "r²SCAN can give a metal moments that are too large, or that the real one lacks, and can choose the wrong order."], "caution": "The crystal's structure or ground state is in some doubt; see the notes after the results.", "values": {"filled_shells": {"U 6d": {"electrons_per_atom": 3.3, "centre_eV": -3.16, "lower_mark_eV": -7.2, "upper_mark_eV": -0.7}, "U 5f": {"electrons_per_atom": 3.1, "centre_eV": -0.61, "lower_mark_eV": -1.9, "upper_mark_eV": -0.3}, "Cu 3d": {"electrons_per_atom": 9.7, "centre_eV": -4.24, "lower_mark_eV": -5.3, "upper_mark_eV": -3.1}, "Al 3p": {"electrons_per_atom": 2.3, "centre_eV": -4.28, "lower_mark_eV": -8.5, "upper_mark_eV": -1.1}}, "states_at_the_fermi_level_per_eV_per_atom": 0.26, "mean_states_per_eV_per_atom_in_ranges_from_the_fermi_level": {"−1.5 to 0 eV": 0.4, "−0.3 to 0 eV": 0.29, "0 to 0.3 eV": 0.29, "0 to 1.5 eV": 0.52}, "shares_at_the_fermi_level_percent": {"Al 3p": 37, "U 5f": 20, "U 6d": 15, "Cu 3d": 7, "the rest": 21}, "states_at_the_fermi_level_per_eV_per_atom_of_its_element": {"U 6d": 0.49, "U 5f": 0.68, "Cu 3d": 0.062, "Al 3p": 0.16}}, "structure": {"cell": {"a": 8.783, "c": 5.081}, "sites": [["U", "2a", 0, 0, 0], ["Cu", "8f", 0.25, 0.25, 0.25], ["Al", "8i", 0.3477, 0, 0], ["Al", "8j", 0.2817, 0.5, 0]], "relaxed_in": "r²SCAN", "starting_structure": "a calculated one from the Materials Project"}, "ground_state": {"method": "r²SCAN", "program": "our DFT code", "energy_above_hull_meV_per_atom": 0, "magnetic_order": "antiferromagnetic"}, "notes_on_the_results": {"notes": ["Within 1.5 eV of the Fermi level the density of states, per eV and atom and averaged over about 0.1 eV, is highest (0.73) at −0.55 eV. It stays above half of that from −0.83 to −0.28 eV. Within 1.5 eV of the Fermi level it is lowest (0.25) at −0.05 eV.", "The remaining notes are on the crystal's structure and ground state.", "Learned potentials relaxed some other structures of this formula and put them higher, and DFT didn't calculate them, so one may still be lower.", "The ground state's moments on uranium are the spins alone, without the orbital moments that spin–orbit coupling brings. The real moments on uranium, and their order, may be quite different, and in many such metals they vanish.", "In its magnetic order, a distortion strains the crystal by up to 0.2%, which is averaged out in the structure that is given."]}, "run_times": {"this_property": ["Our DFT code, r²SCAN single point with density of states (26 atoms, 192 k-points, 1,176-point k-mesh for the density of states, spin-polarised): 98 s on 16 vCPUs (AMD EPYC)."]}}